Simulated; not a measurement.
{"formula": "Y5O4F7", "space_group": "C2", "property": "spin–orbit splittings at the band edges", "method": {"name": "r²SCAN with spin–orbit coupling", "program": "dft", "known_error": "In our tests on 11 semiconductors with no atom heavier than tellurium, r²SCAN's split-off energies were typically 5% under the measured ones (in Carrier and Wei, arXiv:cond-mat/0403409), while its gaps are usually too narrow, and its spin splittings have had only one test against measurement (Sakano et al., arXiv:1205.3005)."}, "notes": ["The bands, and so the gap, were made self-consistent with spin–orbit coupling, with no atom moved.", "Coordinates of k are in the reciprocal axes of the conventional cell.", "The remaining notes are on the crystal's structure and ground state.", "The gap in r²SCAN is typically 20 to 30% too narrow, by our tests."], "structure": {"cell": {"a": 27.646, "b": 5.539, "c": 5.418, "beta": 90.3}, "sites": [["Y", "4c", 0.0492, 0, 0.2106], ["Y", "4c", 0.0498, 0.4962, 0.7953], ["Y", "4c", 0.1472, 0.0238, 0.7883], ["Y", "4c", 0.1486, 0.5507, 0.2118], ["Y", "4c", 0.2493, 0.474, 0.7757], ["O", "2a", 0, 0.2369, 0], ["O", "2a", 0, 0.7362, 0], ["O", "4c", 0.1001, 0.7766, 0.9805], ["O", "4c", 0.1029, 0.2768, 0.0303], ["O", "4c", 0.2023, 0.7534, 0.9601], ["F", "2b", 0, 0.3422, 0.5], ["F", "2b", 0, 0.8375, 0.5], ["F", "4c", 0.0861, 0.1623, 0.5514], ["F", "4c", 0.0897, 0.6716, 0.4674], ["F", "4c", 0.1731, 0.9104, 0.4069], ["F", "4c", 0.1737, 0.3899, 0.5928], ["F", "4c", 0.2001, 0.253, 0.0469], ["F", "4c", 0.2504, 0.0989, 0.615]], "relaxed_in": "r²SCAN", "starting_structure": "a calculated one from the Materials Project"}, "values": {"r²SCAN_gap_without_the_coupling_eV": 5.97, "r²SCAN_gap_with_the_coupling_eV": 5.97, "valence_top_at": "zone-boundary point k = (0, 0, 0.5)", "conduction_bottom_at": "Γ", "valence_spin_splitting_meV": 0, "valence_spin_splitting_coefficient_α_eV_Å": "under 0.05", "conduction_spin_splitting_meV": 0, "conduction_spin_splitting_coefficient_α_eV_Å": "under 0.05"}, "ground_state": {"method": "r²SCAN", "program": "dft", "energy_above_hull_meV_per_atom": 14, "magnetic_order": "none"}, "notes_on_the_results": {"notes": ["Without the coupling, neither edge is a threefold level that lies clear of the other bands, so no split-off energy is given.", "Spins at the valence edge: the band's two branches lie within 1 meV of each other. Near the zone-boundary point k = (0, 0, 0.5) they have no splitting that is linear in k, or one with a coefficient under 0.05 eV Å.", "Spins at the conduction edge: the band's two branches lie within 1 meV of each other. Near Γ they have no splitting that is linear in k, or one with a coefficient under 0.05 eV Å. The fit gives about 0.019, which is too small to be resolved here."]}, "run_times": {"this_property": ["r²SCAN+SOC single point with band energies (32 atoms, 25 k-points, with a search for the band edges over many further k-points): 72 s on 16 vCPUs (AMD EPYC)."]}}